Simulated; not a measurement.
{"formula": "HfTi2NiCu2Al3", "space_group": "Amm2", "property": "electric field gradients and quadrupole couplings", "method": {"name": "r²SCAN", "program": "our DFT code", "known_error": "In our tests on 74 crystals, 83 quadrupole couplings of various elements lay typically 10% from the measured ones, and within 25% four times in five, though small ones can be far off."}, "notes": ["The gradients are for atoms at rest. Vzz is the tensor's principal value of largest size. A coupling is the size of eQVzz/h, for the isotope's tabulated quadrupole moment Q (Stone, IAEA, INDC(NDS)-0833, 2021). A site's number counts its element's sites in the structure's order.", "Spin–orbit coupling is left out, which can move the gradients at and beside Hf. In our tests it moved some heavy elements' by next to nothing, and Bi's in Bi₂Se₃ by over half.", "The gradient at Ni is less sure than the known error says. In our repeats of gradients over 0.3 × 10²¹ V/m² that passed our other checks, our DFT code's and VASP's sizes differed by over a quarter at 17 of 48 sites of Ni and 12 of 44 of Ir, against 4% of all others."], "caution": "Some of these results are doubtful; see the notes after them.", "structure": {"cell": {"a": 3.854, "b": 10.999, "c": 6.324}, "sites": [["Hf", "2a", 0, 0, 0], ["Ti", "4d", 0, 0.2058, 0.3816], ["Ni", "2a", 0, 0, 0.5782], ["Cu", "4e", 0.5, 0.1692, 0.0871], ["Al", "2b", 0.5, 0, 0.3417], ["Al", "4e", 0.5, 0.1243, 0.7072]], "relaxed_in": "r²SCAN", "starting_structure": "a calculated one from the Open Quantum Materials Database"}, "values": {"sites": {"Hf": {"Vzz_1e21_V_per_m2": -13.4, "asymmetry": 0.82, "isotope": "177Hf", "quadrupole_coupling_size_MHz": 1091, "highest_NQR_line_MHz": 217}, "Ti": {"Vzz_1e21_V_per_m2": -3.16, "asymmetry": 0.6, "isotope": "49Ti", "quadrupole_coupling_size_MHz": 18.9, "highest_NQR_line_MHz": 3.89}, "Ni": {"Vzz_1e21_V_per_m2": -3.93, "asymmetry": 0.09, "isotope": "61Ni", "quadrupole_coupling_size_MHz": 15.4, "highest_NQR_line_MHz": 7.7}, "Cu": {"Vzz_1e21_V_per_m2": -3.39, "asymmetry": 0.15, "Vzz_axis": "along a", "isotope": "63Cu", "quadrupole_coupling_size_MHz": 18.1, "highest_NQR_line_MHz": 9.06}, "Al1": {"Vzz_1e21_V_per_m2": -0.58, "asymmetry": 0.18, "isotope": "27Al", "quadrupole_coupling_size_MHz": 2.04, "highest_NQR_line_MHz": 0.607}, "Al2": {"Vzz_1e21_V_per_m2": 0.56, "asymmetry": 0.49, "isotope": "27Al", "quadrupole_coupling_size_MHz": 1.98, "highest_NQR_line_MHz": 0.57}}}, "ground_state": {"method": "r²SCAN", "program": "our DFT code", "energy_above_hull_meV_per_atom": 34, "magnetic_order": "none"}, "notes_on_the_results": {"notes": ["By Löwdin's projections, Cu's d orbitals hold 9.62 electrons, and dxy + dx²−y² − (dxz + dyz)/2 − dz² is −0.01, with z along the axis of Vzz. These counts move charge from anions to cations, so they compare only between sites with like neighbours, and to about 0.03 electron. A positive imbalance makes Vzz more positive, but uneven p orbitals, which aren't counted, often outweigh it.", "At Hf, Ti, Ni, Al1 and Al2, a coarser mesh of k-points may change the gradient by up to a quarter, or by 0.04 × 10²¹ V/m² where it is small.", "Where the asymmetry is near 1, Vzz's sign and axis say little."]}, "run_times": {"this_property": ["Our DFT code, r²SCAN single point with electric field gradients, 2 runs (9 atoms): 24 s (1,400 k-points) and 53 s (2,970 k-points) on 16 vCPUs (AMD EPYC).", "Our DFT code, r²SCAN single point (9 atoms, 704 k-points): 54 s on 4 vCPUs (AMD EPYC).", "Together these used 24 vCPU-minutes."]}}